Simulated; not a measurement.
{"formula": "Y2FeSi2", "space_group": "Immm", "property": "band gap", "method": {"name": "HSE06, without phonons or spin–orbit coupling", "program": "dft", "known_error": "In our tests HSE06 closed several narrow gaps, of up to 0.3 eV, and an optical one of 0.75 eV. A zero can also be false where the real crystal has a lower symmetry."}, "notes": ["The remaining notes are on the crystal's structure and ground state.", "r²SCAN puts the magnetic metals Cr, Fe and Co too low in energy beside many of their compounds, so one that has been made can seem unstable, most of all where that element is among its competing phases.", "r²SCAN can give a metal moments that are too large, or that the real one lacks, and can choose the wrong order."], "caution": "The crystal's structure or ground state is in some doubt; see the notes after the results.", "values": {"band_gap_eV": 0.0}, "structure": {"cell": {"a": 4.001, "b": 5.554, "c": 8.833}, "sites": [["Y", "4i", 0, 0, 0.3044], ["Fe", "2b", 0, 0.5, 0.5], ["Si", "4g", 0, 0.232, 0]], "relaxed_in": "r²SCAN", "starting_structure": "a calculated one from the Alexandria database"}, "ground_state": {"method": "r²SCAN", "program": "dft", "energy_above_hull_meV_per_atom": 65, "band_gap_eV": 0.0, "magnetic_order": "antiferromagnetic"}, "notes_on_the_results": {"notes": ["The remaining notes are on the crystal's structure and ground state.", "Another structure of this formula, one from the Materials Project in space group C2/m, lies 42 meV per atom below the crystal."]}, "run_times": {"this_property": ["HSE06 single point with band energies (10 atoms, 75 k-points, bands at 12 k-points, spin-polarised): 44 s on 16 vCPUs (AMD EPYC).", "HSE06 single point (10 atoms, 75 k-points, spin-polarised): 34 s on 16 vCPUs (Intel Xeon).", "Together these used 21 vCPU-minutes."]}}